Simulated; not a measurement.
{"formula": "Ba4Fe2PtO10", "space_group": "Cmce", "property": "effective masses", "method": {"name": "r²SCAN+U without spin–orbit coupling or phonons, as the bare bands' conductivity masses, averaged over each edge's carriers at 300 K", "program": "The DFT code and BoltzTraP2 26.3.1"}, "notes": ["A carrier's mass is the harmonic mean over directions.", "The distance to the next band is the least at one k-point, among the states within 0.1 eV of the edge.", "A density-of-states mass is that of one band with both spins which would hold as many carriers.", "Spin–orbit coupling on its heavy atoms can change the masses markedly.", "The moments are held in their order, which a real crystal may have lost at 300 K. Another order, even of nearly the same energy, can halve or double a heavy mass.", "These masses can depend strongly on the U, and with the same U two codes differed by a quarter in one of our tests. Real carriers in such a crystal may hop as small polarons, which are left out.", "Coordinates of k are in the reciprocal axes of the conventional cell.", "The remaining notes are on the crystal's structure and ground state.", "In our tests on oxides, the gap in r²SCAN with a U missed measured ones by 0.5 eV on average, and was about as often too wide as too narrow.", "r²SCAN+U can choose the wrong magnetic order, or give one to a crystal that really has none."], "caution": "Some of these results are doubtful; see the notes after them.", "values": {"electron_mass_mₑ": 5.1, "electron_masses_by_direction_mₑ": {"along c": 2.5, "along a": 10, "along b": 12}, "electron_density_of_states_mass_mₑ": 4.5, "effective_density_of_conduction_states_at_300_K_per_cm3": 2.4e+20, "conduction_bottom_at": "zone-boundary point k = (0, 1, 0)", "distance_to_the_next_conduction_band_of_its_spin_eV": 0.0, "distance_to_the_conduction_bottom_of_the_other_spin_eV": 0.99, "hole_mass_mₑ": 3.4, "hole_masses_by_direction_mₑ": {"along c": 2.1, "along a": 3.5, "along b": 8.2}, "hole_density_of_states_mass_mₑ": 2.4, "effective_density_of_valence_states_at_300_K_per_cm3": 9.6e+19, "valence_top_at": "Γ", "distance_to_the_next_valence_band_of_its_spin_eV": 0.0, "distance_to_the_valence_top_of_the_other_spin_eV": 0.35}, "structure": {"cell": {"a": 5.764, "b": 13.171, "c": 13.132}, "sites": [["Ba", "8f", 0, 0.0313, 0.3601], ["Ba", "8f", 0, 0.2389, 0.1116], ["Fe", "8f", 0, 0.1331, 0.8443], ["Pt", "4a", 0, 0, 0], ["O", "8e", 0.25, 0.3759, 0.25], ["O", "8f", 0, 0.0267, 0.151], ["O", "8f", 0, 0.2296, 0.3443], ["O", "16g", 0.2266, 0.1103, 0.9632]], "relaxed_in": "r²SCAN+U (U = 2.5 eV on Fe)", "starting_structure": "a guess, made by putting other elements into another crystal's structure, and relaxing or resizing it with learned potentials"}, "ground_state": {"method": "r²SCAN+U", "program": "dft", "energy_above_hull_meV_per_atom": 0, "magnetic_order": "ferromagnetic", "kind_of_order_is_decided_in_this_method": false}, "notes_on_the_results": {"notes": ["The gap of these bands, 0.42 eV, is well under HSE06's, 0.92, but HSE06 can overstate the gaps of such compounds, so either may be the nearer.", "The real crystal may be a metal, without these band edges.", "The remaining notes are on the crystal's structure and ground state.", "The magnetic order is undecided, since the lowest states are too close to rank with confidence.", "The gap depends on the order: in r²SCAN+U and on the same k-points, another state, with opposed spins and no net moment, has a gap that is 0.07 eV wider."], "on_the_method": {"known_error": "We have no test on magnets or on bands as narrow as its electrons' and holes', whose masses depend strongly on the functional and the U, and whose real carriers often hop as small polarons."}}, "run_times": {"this_property": ["r²SCAN+U single point with band energies, 9 runs (34 atoms, 80 k-points, spin-polarised): from 29 s (bands at 2 k-points) to 2.5 min (bands at 206 k-points) on 16 vCPUs (AMD EPYC), summing to 16 min.", "BoltzTraP2, band interpolation and Boltzmann transport (34 atoms, 12 bands, 499 irreducible k-points): 18 s on 4 vCPUs (Intel Xeon).", "Together these used 4.2 vCPU-hours."]}}